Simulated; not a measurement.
{"formula": "TaRhGe", "space_group": "P-6m2", "property": "optical response and colour of a metal", "method": {"name": "r²SCAN", "program": "dft", "known_error": "In our tests on 21 metals, its reflectance near 633 nm missed the measured one by 4 percentage points in the median, but by 19 to 28 in copper, TiN and AuAl₂, and in an earlier test by 38 in VN."}, "notes": ["The spectrum is that of independent particles, without local fields or spin–orbit coupling. The free electrons' damping isn't calculated, but taken as 0.1 eV. The transitions between bands are smeared by 0.1 eV, and their lifetimes, which would smooth peaks and dips, are left out.", "A reflectance is a flat surface's at normal incidence, and the colour is that of its mirror reflection in daylight. They and ε are means over polarisations. The film is free-standing and has that mean ε, and the sunlight is AM1.5G. The sphere is far smaller than the wavelength, and a value for a range is a mean over photon energy.", "The lowest plasmon is taken as the first energy at which ε₁ rises through zero with an ε₂ under 2, or under 5 if that zero is sharp. The strongest peak of energy loss can lie far higher. Over 8 eV ε₁ often grazes zero, so the plasmon can be many eV wide, and another zero could have counted. Its energy hasn't been tested against measurement."], "caution": "The crystal's structure or ground state is in some doubt; see the notes after the results.", "values": {"unscreened_plasma_energy_of_free_electrons_eV": 3.07, "least_unscreened_plasma_energy_over_polarisations_eV": 2.73, "polarisation_of_plasmon_and_onset": "across c", "lowest_plasmon_eV": 22.38, "interband_onset_eV": null, "reflectance_percent": {"450 nm": 64, "550 nm": 53, "633 nm": 57, "650 nm": 57}, "permittivity_at_633_nm": {"ε1": 8.8, "ε2": 28}, "interband_ε2": {"0.5 eV": 54, "0.75 eV": 31, "1 eV": 23, "1.25 eV": 25, "1.5 eV": 33, "2 eV": 26, "3 eV": 20, "5 eV": 14}, "colour_CIELAB": {"L*": 79, "a*": 4, "b*": -7, "C*": 8}, "sunlight_absorbed_by_an_opaque_piece_percent": 44, "daylight_through_a_10_nm_film_percent": 17, "width_of_hyperbolic_range_eV": 0.0, "absorption_of_a_small_sphere_in_water_um2_per_um3": {"400 to 700 nm": 8.1, "700 to 1350 nm": 2.8}, "mean_interband_ε2_from_800_to_2500_nm": 30}, "structure": {"cell": {"a": 4.286, "c": 2.861}, "sites": [["Ta", "1a", 0, 0, 0], ["Rh", "1d", "1/3", "2/3", 0.5], ["Ge", "1f", "2/3", "1/3", 0.5]], "relaxed_in": "r²SCAN", "starting_structure": "a calculated one from the Alexandria database"}, "ground_state": {"method": "r²SCAN", "program": "dft", "energy_above_hull_meV_per_atom": 86, "magnetic_order": "none"}, "notes_on_the_results": {"notes": ["The free electrons' plasma energy is 3.07 eV (3.2 across c and 2.7 along c). The plasmon is given for light polarised across c, where the crystal conducts best. That polarisation's ε₁ first rises through zero at 0.67 eV, but with an ε₂ of 18 that is too damped to count as a plasmon. The lowest zero that is sharp, or has little loss, is the plasmon at 22.38 eV.", "Up to 8 eV, the mean ε₂ of the transitions between bands has local peaks of 33 at 1.6 eV and 38 at 2.6 eV. For light polarised across c, the ε₂ of the transitions between bands is already over 1 at 0.3 eV, the lowest energy that is looked at, so no onset is given. A clear window, in which it stays under 1 just above the plasmon, is looked for only where the plasmon lies under 5 eV.", "At 633 nm, by axis, ε is 18 + 24i across c and −9.7 + 36i along c. Depending on the polarisation, it reflects 52% across c and 67% along c, a contrast of 16 points by the unrounded values.", "The absorption of a small sphere of it in water has no strong, clear peak between 0.5 and 5 eV, but rises to 40 μm² per μm³ by 5 eV. The sphere's plasmon needs ε₁ near −3.5 and a small ε₂.", "From 3.12 eV to 4.31 eV, ε₁ is negative for one polarisation and positive for another, and that is the widest of several such stretches. But to count as hyperbolic it has to be larger in size than ε₂ in both, and no such range is 0.05 eV wide. Within that stretch it comes nearest at 3.56 eV, where ε is 5.9 + 17i across c and −5.5 + 14i along c.", "The remaining notes are on the crystal's structure and ground state.", "The crystal lies 86 meV per atom above another structure of this formula, one built by analogy with a form of TaRhSn, in space group F-43m.", "Another structure of this formula, one from the Materials Project in space group Pnma, lies 59 meV per atom below the crystal."]}, "run_times": {"this_property": ["r²SCAN single point with independent-particle optics (3 atoms, 1,500 k-points, 48 bands, k·p interpolation between the k-points): 39 s on 4 vCPUs (Intel Xeon)."]}}